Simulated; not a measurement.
{"formula": "TiNbMnFe", "space_group": "P4mm", "property": "plasma frequency and Fermi velocity", "method": {"name": "r²SCAN", "program": "The DFT code and BoltzTraP2 26.3.1", "known_error": "In our tests on 28 metals, its plasma frequencies missed the measured ones by 13% in the median and were mostly too high, most of all in the magnets Fe and FeSn, at 1.7 and 2.6 times the measured."}, "notes": ["BoltzTraP2 interpolated the bands from 1160 irreducible k-points. The sums over the Fermi surface are at 300 K, without spin–orbit coupling. The plasma frequency is Drude's, unscreened. All electrons are taken to have one mean free path λ, which isn't calculated. Correlations that make electrons heavier are left out.", "These are the figures of the magnetic order that is given, and can change much with that order.", "The remaining notes are on the crystal's structure and ground state.", "r²SCAN puts the magnetic metals Cr, Fe and Co too low in energy beside many of their compounds, so one that has been made can seem unstable, most of all where that element is among its competing phases.", "r²SCAN can give a metal moments that are too large, or that the real one lacks, and can choose the wrong order."], "values": {"plasma_frequency_eV": 3.48, "rms_fermi_velocity_1e5_m_per_s": 4.73, "resistivity_times_mean_free_path_1e-16_ohm_m2": 20.3, "lowest_plasma_frequency_eV": 2.72, "highest_plasma_frequency_eV": 3.8, "resistivity_times_mean_free_path_along_best_axis_1e-16_ohm_m2": 17.2, "resistivity_times_mean_free_path_along_worst_axis_1e-16_ohm_m2": 31.2}, "structure": {"cell": {"a": 3.021, "c": 5.98}, "sites": [["Ti", "1a", 0, 0, 0], ["Nb", "1a", 0, 0, 0.496], ["Mn", "1b", 0.5, 0.5, 0.2473], ["Fe", "1b", 0.5, 0.5, 0.751]], "relaxed_in": "r²SCAN", "starting_structure": "a calculated one from the Alexandria database"}, "ground_state": {"method": "r²SCAN", "program": "dft", "energy_above_hull_meV_per_atom": 61, "magnetic_order": "antiferromagnetic"}, "notes_on_the_results": {"notes": ["The plasma frequency is 3.80 eV in the ab plane and 2.72 along c, with a root mean square of 3.48. On their own k-mesh, these sums have 0.28 states per eV and atom at the Fermi level.", "The resistivity times λ is 17.2 × 10⁻¹⁶ Ω m² in the ab plane and 31.2 along c, with a harmonic mean of 20.3."]}, "run_times": {"this_property": ["r²SCAN single point with band energies, 8 runs (8 atoms, 1,936 k-points, spin-polarised): from 22 s (bands at 84 k-points) to 46 s (bands at 320 k-points) on 16 vCPUs (AMD EPYC), summing to 4.5 min.", "BoltzTraP2, band interpolation and Boltzmann transport, 4 runs (8 atoms): from 5 s (14 bands, 84 irreducible k-points) to 19 s (14 bands, 1,160 irreducible k-points) on 4 vCPUs (AMD EPYC), summing to 39 s.", "Together these used 75 vCPU-minutes."]}}